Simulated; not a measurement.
{"what": "The passage of one Au atom through monolayer 1T-TiS₂ with no defect.", "series": ["Metals through monolayer 1T-TiS₂ with no defect (the metal changes)", "Au through openings in monolayer 1T-TiS₂ (the opening changes)", "Au through sheets with no defect (the sheet changes)"], "method": "Plane-wave PAW DFT in our DFT code, with a smooth cutoff about 420 eV, Gaussian smearing of 0.05 eV, a dipole correction and a search for lower electronic states at each minimum and top. Structures, and every value that names no other method, are from r²SCAN+rVV10 on a shifted 2×2 k-mesh, at its own lattice constant. The values of HSE06+rVV10, rev-vdW-DF2, RPBE are single points at those structures, and not their own minima or saddles. HSE06's rVV10 has our DFT code's own fitted damping. RPBE has no dispersion. Each value under energies includes the change that r²SCAN+rVV10 gave on a shifted 4×4 k-mesh. The periodic cell is neutral, with one guest, and the sheet free-standing, with no substrate, metal film or field. Energies are static, with no zero-point or thermal terms, and with collinear spin and no spin–orbit coupling.", "search": "The learned potential PET-MAD-S 1.6 proposed the structures: it dropped the atom on up to ten spots of each face (or of one, where they're alike) and put it at 16 random places in the sheet, all within 2.3 Å of the cell's middle, and relaxed 11 ways through, of which 2 had their minima relaxed in DFT. The minima and tops given here were then relaxed in r²SCAN+rVV10, with every atom free and the cell fixed, the tops by a climbing elastic band. The atom was also dropped on any of the usual sites that those lacked in r²SCAN+rVV10 itself. The path is the lowest over all those hops, which may be joined through copies by symmetry. Hops that looked far lower than the highest weren't climbed. No path was tried on which the atom stays behind in place of one of the sheet's, so a lower route may exist. The landings and the path were chosen on the coarser k-mesh. In choosing the deepest minimum, two more within 0.15 eV of the lowest were also compared on the finer one.", "lab_check": "The barriers are unchecked, as we found no measured one for a metal's passage through a known opening. Against related measurements, mostly on supported sheets or bulk crystals, r²SCAN+rVV10 missed two of our marks. Taking a top under the free atom's energy plus 0.3 eV as passable, it gave 4 of 5 reported outcomes (3 of them inferred with DFT's help), but not the only one that was blocked, Au at bilayer silica. For K on graphene it gave a binding 46% (0.46 eV) stronger, and a height just over 7% lower, than those on graphite, against marks of 25% and 7%. It met our marks on 6 bond lengths in graphene's holes (1.2% off on average; 4 are EXAFS fits of N-doped carbon powders) and on adatoms' sites and magnetism (5 of 6 right, but not Co's site).", "known_errors": "The search can miss a lower path or minimum. A second one, with other random starts and twice the effort, moved 5 of 58 random cases' barriers by over 0.1 eV: one down by 0.4 eV (53%), and four up by 8 to 14%. Another learned potential led DFT to a barrier over 0.1 eV lower in 2 of 27 (by 4 to 5%), and to such a deeper minimum in 1 of 28 (by 7% of its binding). Cells about twice as large moved 10 barriers by 0.05 eV on average (1.5% of their mean, but 45% of the smallest), and their binding energies by up to 7%, though the cases that depend most on the k-mesh weren't among them. In 4 cases VASP, on the same structures, differed by up to 0.02 eV in the barrier (at most 8%) and up to 0.13 eV in the binding energy (29% of that one).", "definitions": "A minimum counts if the guest has pulled none of the sheet's atoms from its place, or else only where no other was found. A landing is the lowest such one that an atom dropped from that side relaxed into, which can lie within the sheet, or at which the proposed paths stopped at over 1.9 Å from the middle on that side, if the way from there has the same top. A barrier is the path's top over that landing, so it leaves out the energy to get away again afterwards. The binding energy is the free atom's and the empty sheet's, less that of the deepest minimum that counts, which needn't lie on the path. A height is over the sheet's middle plane, as that lies about the atom. The solid metal is fcc Au.", "empty_sheet": {"cell": "Ti16S32", "unstrained_lattice_constant_A": 3.411, "faces_are_alike": true, "widest_straight_channel_radius_to_the_nuclei_A": 1.14, "cell_moment_muB": {"r²SCAN+rVV10": 0.0, "HSE06+rVV10": 0.0, "rev-vdW-DF2": 0.0, "RPBE": 0.0}, "work_function_of_the_upper_face_eV": 5.98}, "free_atom_moment_muB": {"r²SCAN+rVV10": 1.0, "HSE06+rVV10": 1.0, "rev-vdW-DF2": 1.0, "RPBE": 1.0}, "energies": {"barrier_from_above_eV": {"r²SCAN+rVV10": 2.03, "HSE06+rVV10": 1.77, "rev-vdW-DF2": 1.99, "RPBE": 2.11}, "binding_energy_eV": {"r²SCAN+rVV10": 1.85, "HSE06+rVV10": 1.49, "rev-vdW-DF2": 1.68, "RPBE": 0.87}, "top_over_the_free_atom_eV": {"r²SCAN+rVV10": 0.18, "HSE06+rVV10": 0.29, "rev-vdW-DF2": 0.31, "RPBE": 1.25}, "deepest_minimum_over_the_solid_metal_eV": {"r²SCAN+rVV10": 1.96}, "top_over_the_solid_metal_eV": {"r²SCAN+rVV10": 3.99}}, "agreement": {"barrier_from_above": "The 4 functionals span 0.34 eV (17% of r²SCAN+rVV10's value), and agree on the sign.", "binding_energy": "The 4 functionals span 0.98 eV (53% of r²SCAN+rVV10's value), and agree on the sign.", "top_over_the_free_atom": "The 4 functionals span 1.07 eV (594% of r²SCAN+rVV10's value), and agree on the sign."}, "rates": {"about": "log₁₀ of the passages a second of an atom at the upper landing, by Arrhenius's law with an assumed, and not calculated, attempt frequency of 10¹³ per second. It leaves out getting away on the far side, and the atom's leaving by easier ways.", "at_100_C": {"r²SCAN+rVV10": -14.4, "HSE06+rVV10": -10.9, "rev-vdW-DF2": -13.9, "RPBE": -15.5, "spread_in_decades": 4.6}, "at_400_C": {"r²SCAN+rVV10": -2.2, "HSE06+rVV10": -0.3, "rev-vdW-DF2": -1.9, "RPBE": -2.8, "spread_in_decades": 2.5}}, "landing_from_above": {"height_A": 2.12, "nearest_neighbours_A": {"S": [2.24, 2.32], "Ti": [2.68]}, "guest_hirshfeld_moment_muB": 0.0, "guest_bader_charge_e": 0.12, "sheet_bonds_opened": ["S–Ti from 2.45 to 3.78 Å"], "largest_move_of_a_sheet_atom_A": 0.97, "cell_moment_muB": {"r²SCAN+rVV10": 0.0, "HSE06+rVV10": 0.0, "rev-vdW-DF2": 0.0, "RPBE": 0.0}, "work_function_of_the_upper_face_eV": 5.47}, "top_of_the_path": {"height_A": 0.0, "nearest_neighbours_A": {"S": [2.34, 2.34], "Ti": [2.51, 2.51, 2.9, 2.9]}, "guest_hirshfeld_moment_muB": 0.01, "guest_bader_charge_e": -0.05, "sheet_bonds_opened": ["S–Ti from 2.45 to 4.14 Å", "S–Ti from 2.45 to 4.15 Å"], "largest_move_of_a_sheet_atom_A": 1.01, "cell_moment_muB": {"r²SCAN+rVV10": 1.0, "HSE06+rVV10": 1.0, "rev-vdW-DF2": 1.0, "RPBE": 1.0}, "work_function_of_the_upper_face_eV": 5.81, "energy_of_bending_the_sheet_alone_eV": 3.41}, "path": {"about": "From above to below, in r²SCAN+rVV10, without the finer mesh. Energies count from the landing from above, and the images' include the smearing's entropy.", "steps": [{"minimum_eV": 0.0, "height_A": 2.12, "nearest_neighbours_A": {"S": [2.24, 2.32], "Ti": [2.68]}}, {"hop": "not climbed, as it looked far lower than the highest"}, {"minimum_eV": 0.17, "height_A": 2.15, "nearest_neighbours_A": {"S": [2.35, 2.35, 2.35], "Ti": [2.97, 2.97, 2.99]}}, {"hop": "a copy of another by symmetry", "top_eV": 2.04, "images_height_A": [2.15, 2.03, 2.11, 1.64, 0.92, 0.0, -0.85, -1.79, -2.12], "images_eV": [0.17, 0.11, 0.0, 0.63, 1.35, 2.04, 1.38, 0.4, 0.0], "images_cell_moment_muB": [0.0, 0.0, 0.0, 1.0, 1.0, 1.0, 1.0, 0.8, 0.0], "its_dips_relaxed": [{"minimum_eV": 0.0, "height_A": 2.11, "nearest_neighbours_A": {"S": [2.24, 2.32], "Ti": [2.68, 3.16]}}]}, {"minimum_eV": 0.0, "height_A": -2.12, "nearest_neighbours_A": {"S": [2.24, 2.32], "Ti": [2.68]}}]}, "structures": {"about": "Cartesian positions in Å, from r²SCAN+rVV10, of the guest and of 24 of the sheet's atoms about its way.", "cell": [[13.645, 0.0, 0.0], [-6.822, 11.817, 0.0], [0.0, 0.0, 17.0]], "empty": ["Ti -0.84 1.50 0.00", "S 0.86 0.50 1.41", "S -0.86 -0.50 -1.41", "S -0.86 3.44 1.41", "S -2.55 2.47 -1.41", "Ti 0.84 -1.50 0.00", "S 2.55 -2.47 1.41", "S 0.86 -3.44 -1.41", "Ti 2.54 1.45 0.00", "S 4.26 0.49 1.41", "S 2.56 -0.49 -1.41", "Ti 0.87 4.46 0.00", "S 2.56 3.45 1.41", "S 0.85 2.45 -1.41", "Ti 4.28 -1.45 0.00", "S 4.27 2.47 -1.41", "S -4.27 -2.47 1.41", "Ti -4.28 1.45 0.00", "S -2.56 0.49 1.41", "S -4.26 -0.49 -1.41", "Ti -0.87 -4.46 0.00", "Ti -2.54 -1.45 0.00", "S -0.85 -2.45 1.41", "S -2.56 -3.45 -1.41"], "landing_from_above": ["Au 0.28 -0.86 2.20", "Ti -0.78 1.49 0.36", "S 0.98 1.25 2.01", "S -0.80 -0.41 -1.20", "S -0.89 3.65 1.48", "S -2.48 2.40 -1.31", "Ti 0.88 -1.78 -0.24", "S 2.53 -2.54 1.33", "S 0.84 -3.56 -1.58", "Ti 2.61 1.59 0.14", "S 4.27 0.46 1.45", "S 2.50 -0.44 -1.30", "Ti 0.84 4.51 -0.05", "S 2.62 3.63 1.42", "S 0.82 2.39 -1.23", "Ti 4.23 -1.47 0.01", "S 4.22 2.43 -1.39", "S -4.30 -2.49 1.38", "Ti -4.26 1.50 0.04", "S -2.64 0.46 1.51", "S -4.24 -0.49 -1.40", "Ti -0.90 -4.58 -0.11", "Ti -2.62 -1.47 -0.01", "S -0.94 -2.67 1.40", "S -2.55 -3.42 -1.45"], "top_of_the_path": ["Au 0.00 0.00 0.00", "Ti -1.04 2.15 0.75", "S 0.83 0.98 1.96", "S -0.83 -0.98 -1.96", "S -0.92 4.00 1.90", "S -2.44 2.54 -1.10", "Ti 1.04 -2.16 -0.75", "S 2.44 -2.54 1.10", "S 0.92 -4.00 -1.90", "Ti 2.41 1.58 0.32", "S 4.23 0.41 1.44", "S 2.56 -0.41 -1.45", "Ti 0.91 4.69 0.16", "S 2.62 3.61 1.59", "S 0.67 2.59 -1.00", "Ti 4.21 -1.43 -0.09", "S 4.15 2.43 -1.29", "S -4.15 -2.43 1.29", "Ti -4.21 1.43 0.09", "S -2.56 0.41 1.46", "S -4.23 -0.41 -1.43", "Ti -0.91 -4.69 -0.17", "Ti -2.41 -1.58 -0.32", "S -0.67 -2.59 1.00", "S -2.62 -3.61 -1.59"]}, "run_times": ["relaxation with r²SCAN+rVV10 in our DFT code (3 atoms): 6 s on 8 vCPUs (AMD EPYC).", "starting structures, relaxed by the learned potential PET-MAD-S 1.6 (48 atoms): 31 s on 4 vCPUs (AMD EPYC).", "r²SCAN+rVV10 relaxations in our DFT code, with searches for lower electronic states, 13 runs (48 to 49 atoms): 81 to 270 s each on 16 vCPUs (AMD EPYC).", "a search for resting places and paths, by the learned potential PET-MAD-S 1.6 (49 atoms): 479 s on 8 vCPUs (Intel Xeon).", "r²SCAN+rVV10 climbing elastic band in our DFT code, with a search for lower electronic states at its top, 5 runs (49 atoms): 413 to 1,989 s each on 16 vCPUs (AMD EPYC).", "single points in our DFT code, with searches for lower electronic states, by r²SCAN+rVV10, rev-vdW-DF2, RPBE, 6 runs (1 to 49 atoms): 47 to 711 s each on 16 vCPUs (AMD EPYC, AMD EPYC 9755, Intel Xeon 6975P-C).", "HSE06+rVV10 single point in our DFT code, started from r²SCAN+rVV10's, with searches for lower electronic states, 4 runs (1 to 49 atoms): 10 to 87 s each on one H200.", "single points in our DFT code, with searches for lower electronic states, by r²SCAN+rVV10 (48 atoms): 143 s on 16 vCPUs (AMD EPYC).", "r²SCAN+rVV10 relaxation of the solid metal in our DFT code (1 atoms): 17 s on 8 vCPUs (AMD EPYC)."]}